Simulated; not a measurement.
{"formula": "CoGeTe3", "space_group": "R-3", "property": "electronic permittivity and Born charges", "method": {"name": "HSE06 perturbation theory, with the ions held, on the structure from r²SCAN+rVV10", "program": "dft", "known_error": "In our tests of HSE06 on 19 crystals without moments, the electronic permittivity was typically 2% from the measured one, and at worst 35% too low."}, "notes": ["The structure's stability wasn't tested in HSE06.", "The remaining notes are on the crystal's structure and ground state.", "With spin–orbit coupling a gap in r²SCAN+rVV10 is usually too narrow, so it needn't be nearer the real one than the gap without."], "caution": "Some of these results are doubtful; see the notes after them.", "structure": {"cell": {"a": 6.674, "c": 19.97}, "sites": [["Co", "6c", 0, 0, 0.1656], ["Ge", "6c", 0, 0, 0.44], ["Te", "18f", 0.0031, 0.3887, 0.4221]], "relaxed_in": "r²SCAN+rVV10", "starting_structure": "a calculated one from the Alexandria database"}, "values": {"electronic_permittivity": null, "refractive_index": null, "principal_refractive_indices": null, "birefringence": null, "reflectance_below_the_gap": null, "electronic_polarisability_Å3_per_formula_unit": null, "electronic_permittivity_tensor": null, "born_charges_e": null}, "ground_state": {"method": "r²SCAN+rVV10", "program": "dft", "energy_above_hull_meV_per_atom": 39, "magnetic_order": "none"}, "notes_on_the_results": {"notes": ["Those differ slightly, which adds to the error of any difference between the runs, and can by itself fail a check.", "The numbers that follow are only as calculated, and are too unsure to count as results. The response to a field didn't converge with the k-points of our usual mesh, and no finer one was run.", "Electronic permittivity ε∞, with the ions held: 16.28 in the plane of a and b and 8.00 along c, with a mean of 13.52. Well below the gap and above the vibrations, the mean gives a refractive index of 3.677, and the birefringence is 1.206, with the lower index for a field along c.", "Born charges in e, as means over directions: Co −0.88 (principal values −0.99, −0.99 and −0.65), Ge +0.82 (principal values +0.19, +1.14 and +1.14), Te +0.02 (principal values −0.65, +0.09 and +0.62).", "Where the gap without exact exchange is narrow or closed, as it is here, HSE06's electronic permittivity can be far off.", "Spin–orbit coupling more than halves the gap in r²SCAN+rVV10, so these values, which leave it out, may be far off.", "The remaining notes are on the crystal's structure and ground state.", "In r²SCAN+rVV10, a gap as narrow as this crystal's is often half the real one, or less."]}, "run_times": {"this_property": ["HSE06 single point (10 atoms, 50 k-points): 24 s on 16 vCPUs (Intel Xeon).", "HSE06 DFPT permittivity and Born charges with their ground state (10 atoms, 50 k-points): 13 min on 32 vCPUs (Intel Xeon).", "r²SCAN DFPT permittivity and Born charges with their ground state (10 atoms, 50 k-points): 3.2 min on 16 vCPUs (Intel Xeon).", "r²SCAN DFPT permittivity and Born charges with their ground state (10 atoms, 196 k-points, further k-points of its own for the field's response): 1.8 min on 16 vCPUs (Intel Xeon).", "Together these used 8.6 vCPU-hours."]}}